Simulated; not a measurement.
{"formula": "InP", "space_group": "F-43m", "property": "the elastic constants, and the bulk, shear and Young's moduli", "method": {"name": "small strains, starting from the crystal as relaxed in LAK", "program": "VASP 6.6.1", "run_in": "LAK", "as_run": ["VASP strained the relaxed crystal, in LAK."], "in_general": "The cell is strained slightly along each independent direction, its atoms are relaxed, and the elastic constants are read from the stresses, in the ground state's own method and magnetic order. The moduli are Hill's means for a dense polycrystal at 0 K. They say how a perfect crystal gives at first, and nothing of when it yields or breaks. Our DFT code, VASP or ABINIT gives the forces and stresses, and our own scripts fit the constants to them. Outside our DFT code they also relax the atoms, and they correct VASP's stress for its cutoff."}, "notes": ["VASP strained the relaxed crystal, in LAK."], "values": {"bulk_modulus_in_GPa": 67, "shear_modulus_in_GPa": 35, "Young's_modulus_in_GPa": 90}, "structure": {"cell": {"a": 5.982}, "sites": [["In", "4a", 0, 0, 0], ["P", "4c", 0.25, 0.25, 0.25]], "relaxed_in": "LAK", "starting_structure": "a measured one from the Crystallography Open Database"}, "notes_on_the_results": {"notes": ["Elastic constants in GPa (atoms relaxed under strains of about 1%): C₁₁ = 97.9, C₁₂ = 52.1, C₄₄ = 47.4.", "A polycrystal, by Hill's mean: bulk modulus 67.4 GPa, shear modulus 35.4 GPa, Young's modulus 90.4 GPa, Poisson's ratio 0.28."]}, "run_times": {"this_calculation": ["The learned potential PET-OMat, finite-difference Hessian to precondition DFT's relaxation, 2 runs (2 atoms): 11 s each on 4 vCPUs (AMD EPYC).", "VASP, LAK relaxation in a fixed cell for the elastic constants, 2 runs (2 atoms, 7×7×7 k-mesh, 3 steps): 84 to 85 s each on 4 vCPUs (AMD EPYC).", "Together these used 13 vCPU-minutes."]}}